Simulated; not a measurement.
{"formula": "CsLiCl2", "space_group": "C2/c", "property": "shifts of the vibrations at Γ with pressure", "method": {"name": "harmonic modes at Γ, from force constants by displacements in r²SCAN+rVV10, in cells with 2% less and more volume, with the shape and atoms relaxed", "program": "The DFT code, with our own scripts for the modes and their slopes", "known_error": "In our tests on 14 insulators without moments, half of 62 measured slopes, all under 10 cm⁻¹ per GPa, were met within 0.4, and nine in ten within 1.1."}, "notes": ["A Grüneisen parameter is −d ln ν/d ln V, and a slope is that times the frequency over the bulk modulus, both at zero pressure and 0 K.", "Under 50 cm⁻¹ neither a Grüneisen parameter nor a slope counts as a value, since a small error in the forces can change them much.", "In our tests, two codes' Grüneisen parameters differed by up to 0.15 for lines above 170 cm⁻¹, and mostly by up to 0.4 for those from 90 to 150, and none under 90 was compared. For a line near 90 cm⁻¹ that pressure softens fast, they were −5.9 and −4.4.", "Polar modes are taken at their transverse frequencies.", "The cell's angles change too, so the axes' changes needn't add up to the volume's.", "The remaining notes are on the crystal's structure and ground state.", "The gap of a halide in r²SCAN+rVV10 is typically 25 to 35% too narrow, by our tests."], "values": {"highest_mode_slope_cm-1_per_GPa": 25.7, "highest_mode_gruneisen_parameter": 1.02, "least_gruneisen_parameter_of_modes_from_50_cm-1": 0.5, "modes": [{"frequency_cm-1": 41, "symmetry": "Bu", "allowed_in": "infrared", "gruneisen_parameter": null, "slope_cm-1_per_GPa": null, "kinetic_energy_and_motion": "Cs 90%"}, {"frequency_cm-1": 42, "symmetry": "Bg", "allowed_in": "Raman", "gruneisen_parameter": null, "slope_cm-1_per_GPa": null, "kinetic_energy_and_motion": "Cs 88%"}, {"frequency_cm-1": 42, "symmetry": "Au", "allowed_in": "infrared", "gruneisen_parameter": null, "slope_cm-1_per_GPa": null, "kinetic_energy_and_motion": "Cs 87%"}, {"frequency_cm-1": 50, "symmetry": "Ag", "allowed_in": "Raman", "gruneisen_parameter": null, "slope_cm-1_per_GPa": null, "kinetic_energy_and_motion": "Cs 86%"}, {"frequency_cm-1": 51, "symmetry": "Bg", "allowed_in": "Raman", "gruneisen_parameter": 2.1, "slope_cm-1_per_GPa": 6.5, "kinetic_energy_and_motion": "Cs 94%"}, {"frequency_cm-1": 54, "symmetry": "Ag", "allowed_in": "Raman", "gruneisen_parameter": 1.9, "slope_cm-1_per_GPa": 6.1, "kinetic_energy_and_motion": "Cs 96%"}, {"frequency_cm-1": 58, "symmetry": "Bg", "allowed_in": "Raman", "gruneisen_parameter": 1.6, "slope_cm-1_per_GPa": 5.6, "kinetic_energy_and_motion": "Cs 88%"}, {"frequency_cm-1": 62, "symmetry": "Ag", "allowed_in": "Raman", "gruneisen_parameter": 1.6, "slope_cm-1_per_GPa": 5.7, "kinetic_energy_and_motion": "Cs 93%"}, {"frequency_cm-1": 64, "symmetry": "Au", "allowed_in": "infrared", "gruneisen_parameter": 1.5, "slope_cm-1_per_GPa": 5.5, "kinetic_energy_and_motion": "Cs 94%"}, {"frequency_cm-1": 66, "symmetry": "Ag", "allowed_in": "Raman", "gruneisen_parameter": 1.8, "slope_cm-1_per_GPa": 6.9, "kinetic_energy_and_motion": "Cl 83%, Cs 16%"}, {"frequency_cm-1": 67, "symmetry": "Bg", "allowed_in": "Raman", "gruneisen_parameter": 3.1, "slope_cm-1_per_GPa": 12.3, "kinetic_energy_and_motion": "Cl 88%"}, {"frequency_cm-1": 74, "symmetry": "Bu", "allowed_in": "infrared", "gruneisen_parameter": 3.1, "slope_cm-1_per_GPa": 13.6, "kinetic_energy_and_motion": "Cl 98%"}, {"frequency_cm-1": 74, "symmetry": "Au", "allowed_in": "infrared", "gruneisen_parameter": 1.7, "slope_cm-1_per_GPa": 7.3, "kinetic_energy_and_motion": "Cl 70%, Cs 29%"}, {"frequency_cm-1": 77, "symmetry": "Bu", "allowed_in": "infrared", "gruneisen_parameter": 2.4, "slope_cm-1_per_GPa": 10.7, "kinetic_energy_and_motion": "Cl 58%, Cs 36%"}, {"frequency_cm-1": 86, "symmetry": "Bg", "allowed_in": "Raman", "gruneisen_parameter": 1.8, "slope_cm-1_per_GPa": 9.3, "kinetic_energy_and_motion": "Cl 86%"}, {"frequency_cm-1": 88, "symmetry": "Bu", "allowed_in": "infrared", "gruneisen_parameter": 2.7, "slope_cm-1_per_GPa": 13.9, "kinetic_energy_and_motion": "Cl 59%, Cs 36%"}, {"frequency_cm-1": 90, "symmetry": "Au", "allowed_in": "infrared", "gruneisen_parameter": 1.9, "slope_cm-1_per_GPa": 10.2, "kinetic_energy_and_motion": "Cl 80%, Cs 17%"}, {"frequency_cm-1": 96, "symmetry": "Ag", "allowed_in": "Raman", "gruneisen_parameter": 1.6, "slope_cm-1_per_GPa": 9.0, "kinetic_energy_and_motion": "Cl 95%"}, {"frequency_cm-1": 98, "symmetry": "Bu", "allowed_in": "infrared", "gruneisen_parameter": 1.1, "slope_cm-1_per_GPa": 6.4, "kinetic_energy_and_motion": "Cl 83%"}, {"frequency_cm-1": 104, "symmetry": "Bg", "allowed_in": "Raman", "gruneisen_parameter": 1.8, "slope_cm-1_per_GPa": 10.7, "kinetic_energy_and_motion": "Cl 88%"}, {"frequency_cm-1": 114, "symmetry": "Au", "allowed_in": "infrared", "gruneisen_parameter": 0.9, "slope_cm-1_per_GPa": 5.7, "kinetic_energy_and_motion": "Cl 87%"}, {"frequency_cm-1": 118, "symmetry": "Bg", "allowed_in": "Raman", "gruneisen_parameter": 1.1, "slope_cm-1_per_GPa": 7.7, "kinetic_energy_and_motion": "Cl 88%"}, {"frequency_cm-1": 118, "symmetry": "Ag", "allowed_in": "Raman", "gruneisen_parameter": 1.3, "slope_cm-1_per_GPa": 9.2, "kinetic_energy_and_motion": "Cl 93%"}, {"frequency_cm-1": 123, "symmetry": "Au", "allowed_in": "infrared", "gruneisen_parameter": 1.3, "slope_cm-1_per_GPa": 9.4, "kinetic_energy_and_motion": "Cl 94%"}, {"frequency_cm-1": 124, "symmetry": "Bu", "allowed_in": "infrared", "gruneisen_parameter": 1.4, "slope_cm-1_per_GPa": 9.8, "kinetic_energy_and_motion": "Cl 96%"}, {"frequency_cm-1": 144, "symmetry": "Ag", "allowed_in": "Raman", "gruneisen_parameter": 0.8, "slope_cm-1_per_GPa": 6.5, "kinetic_energy_and_motion": "Cl 93%"}, {"frequency_cm-1": 145, "symmetry": "Bu", "allowed_in": "infrared", "gruneisen_parameter": 0.5, "slope_cm-1_per_GPa": 4.2, "kinetic_energy_and_motion": "Cl 92%"}, {"frequency_cm-1": 149, "symmetry": "Bg", "allowed_in": "Raman", "gruneisen_parameter": 0.8, "slope_cm-1_per_GPa": 6.6, "kinetic_energy_and_motion": "Cl 92%"}, {"frequency_cm-1": 156, "symmetry": "Au", "allowed_in": "infrared", "gruneisen_parameter": 1.2, "slope_cm-1_per_GPa": 11.4, "kinetic_energy_and_motion": "Cl 97%"}, {"frequency_cm-1": 156, "symmetry": "Bg", "allowed_in": "Raman", "gruneisen_parameter": 0.7, "slope_cm-1_per_GPa": 6.3, "kinetic_energy_and_motion": "Cl 94%"}, {"frequency_cm-1": 185, "symmetry": "Ag", "allowed_in": "Raman", "gruneisen_parameter": 0.81, "slope_cm-1_per_GPa": 8.8, "kinetic_energy_and_motion": "Cl 98%"}, {"frequency_cm-1": 207, "symmetry": "Bu", "allowed_in": "infrared", "gruneisen_parameter": 0.83, "slope_cm-1_per_GPa": 10.0, "kinetic_energy_and_motion": "Cl 95%"}, {"frequency_cm-1": 209, "symmetry": "Bg", "allowed_in": "Raman", "gruneisen_parameter": 0.93, "slope_cm-1_per_GPa": 11.4, "kinetic_energy_and_motion": "Cl 97%"}, {"frequency_cm-1": 319, "symmetry": "Bg", "allowed_in": "Raman", "gruneisen_parameter": 1.1, "slope_cm-1_per_GPa": 20.7, "kinetic_energy_and_motion": "Li 90%; stretches Li–Cl"}, {"frequency_cm-1": 323, "symmetry": "Ag", "allowed_in": "Raman", "gruneisen_parameter": 1.06, "slope_cm-1_per_GPa": 20.1, "kinetic_energy_and_motion": "Li 93%; stretches Li–Cl"}, {"frequency_cm-1": 358, "symmetry": "Bu", "allowed_in": "infrared", "gruneisen_parameter": 0.97, "slope_cm-1_per_GPa": 20.5, "kinetic_energy_and_motion": "Li 86%; stretches Li–Cl"}, {"frequency_cm-1": 370, "symmetry": "Bu", "allowed_in": "infrared", "gruneisen_parameter": 1.3, "slope_cm-1_per_GPa": 28.2, "kinetic_energy_and_motion": "Li 85%, Cl 15%; stretches Li–Cl"}, {"frequency_cm-1": 374, "symmetry": "Au", "allowed_in": "infrared", "gruneisen_parameter": 0.92, "slope_cm-1_per_GPa": 20.3, "kinetic_energy_and_motion": "Li 92%; stretches Li–Cl"}, {"frequency_cm-1": 384, "symmetry": "Bg", "allowed_in": "Raman", "gruneisen_parameter": 1.17, "slope_cm-1_per_GPa": 26.3, "kinetic_energy_and_motion": "Li 83%, Cl 17%; stretches Li–Cl"}, {"frequency_cm-1": 388, "symmetry": "Au", "allowed_in": "infrared", "gruneisen_parameter": 0.89, "slope_cm-1_per_GPa": 20.2, "kinetic_energy_and_motion": "Li 91%; stretches Li–Cl"}, {"frequency_cm-1": 391, "symmetry": "Ag", "allowed_in": "Raman", "gruneisen_parameter": 0.86, "slope_cm-1_per_GPa": 19.8, "kinetic_energy_and_motion": "Li 98%; stretches Li–Cl"}, {"frequency_cm-1": 397, "symmetry": "Bu", "allowed_in": "infrared", "gruneisen_parameter": 1.03, "slope_cm-1_per_GPa": 24.1, "kinetic_energy_and_motion": "Li 86%; stretches Li–Cl"}, {"frequency_cm-1": 410, "symmetry": "Au", "allowed_in": "infrared", "gruneisen_parameter": 0.84, "slope_cm-1_per_GPa": 20.3, "kinetic_energy_and_motion": "Li 96%; stretches Li–Cl"}, {"frequency_cm-1": 426, "symmetry": "Ag", "allowed_in": "Raman", "gruneisen_parameter": 0.97, "slope_cm-1_per_GPa": 24.4, "kinetic_energy_and_motion": "Li 96%; stretches Li–Cl"}, {"frequency_cm-1": 430, "symmetry": "Bg", "allowed_in": "Raman", "gruneisen_parameter": 1.02, "slope_cm-1_per_GPa": 25.7, "kinetic_energy_and_motion": "Li 90%; stretches Li–Cl"}], "bulk_modulus_GPa": 17, "percent_change_of_axes_for_1_percent_of_volume": {"a": 0.28, "b": 0.51, "c": 0.22}}, "structure": {"cell": {"a": 7.164, "b": 13.422, "c": 9.691, "beta": 97.26}, "sites": [["Cs", "8f", 0.2216, 0.0983, 0.4364], ["Li", "8f", 0.2409, 0.1974, 0.8665], ["Cl", "4e", 0, 0.3168, 0.25], ["Cl", "4e", 0, 0.8969, 0.25], ["Cl", "8f", 0.2004, 0.3677, 0.9081]], "relaxed_in": "r²SCAN+rVV10", "starting_structure": "a calculated one from the Materials Project"}, "ground_state": {"method": "r²SCAN+rVV10", "program": "dft", "energy_above_hull_meV_per_atom": 2, "magnetic_order": "none"}, "notes_on_the_results": {"notes": ["A separate calculation of its harmonic spectrum, by frozen waves, found no imaginary mode at its own wavevectors."]}, "run_times": {"this_property": ["r²SCAN+rVV10 relaxation in a fixed cell, 7 runs (16 atoms, 96 k-points): from 12 s (1 step) to 24 s (4 steps) on 16 vCPUs (AMD EPYC), summing to 1.9 min.", "r²SCAN+rVV10 finite-difference Γ-point phonons with their ground state, 3 runs (16 atoms, 24 k-points): 1.8 to 2.6 min each on 16 vCPUs (Intel Xeon), summing to 6.5 min.", "Together these used 2.3 vCPU-hours."]}}